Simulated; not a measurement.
{"formula": "KBaFe2Cl8", "space_group": "P-1", "property": "magnetic ground state among collinear orders", "method": {"name": "r²SCAN+U+rVV10 (U = 2.5 eV on Fe)", "program": "dft", "known_error": "On oxides and halides with a U in our tests, it told rightly whether a magnet has a net moment or is an antiferromagnet in 158 of 184, missed measured ordered moments by 0.3 μB on average, and gave an order to 10 of 11 that really have none. Its competing phases and elements may have used any of our builds. Put on one zero, their energies agreed within 0.13 meV per atom in nine of ten, but about one magnetic run in fifty ended in another state."}, "notes": ["The moments are spins alone, and a site's is that within a sphere whose radius is about 0.4 of its atom's shortest bond.", "A label such as Cl2 counts that element's sites, in the structure's order.", "With a U, an order of the d orbitals can distort a crystal far more than it really does."], "caution": "Some of these results are doubtful; see the notes after them.", "structure": {"cell": {"a": 7.046, "b": 7.184, "c": 7.308, "alpha": 89.86, "beta": 74.58, "gamma": 74.59}, "sites": [["K", "1a", 0, 0, 0], ["Ba", "1g", 0, 0.5, 0.5], ["Fe", "2i", 0.4065, 0.8145, 0.308], ["Cl", "2i", 0.2488, 0.2801, 0.7747], ["Cl", "2i", 0.2721, 0.7558, 0.6126], ["Cl", "2i", 0.2734, 0.6412, 0.1429], ["Cl", "2i", 0.2956, 0.1268, 0.2459]], "relaxed_in": "r²SCAN+U+rVV10 (U = 2.5 eV on Fe)", "starting_structure": "a calculated one from the Alexandria database"}, "values": {"magnetic_order": "ferromagnetic", "kind_of_order_is_decided_in_this_method": false, "net_moment_μB_per_formula_unit": 9.0, "magnetisation_T": 0.31, "site_moments_μB": {"Fe": 3.74, "Cl2": 0.09, "Cl1": 0.08, "Cl4": 0.09, "Cl3": 0.09}, "spin_polarisation_at_fermi_level_percent": -100, "whole_band_gap_of_the_insulating_spin_eV": 5.48, "list_of_orders": [{"order": "parallel spins", "energy_meV_per_magnetic_atom": 0}, {"order": "spins opposed in none of the Fe–Fe pairs at 4.54 Å, none at 5.27 Å, all at 5.37 Å and none at 5.58 Å", "energy_meV_per_magnetic_atom": 1.3}, {"order": "spins opposed in none of the Fe–Fe pairs at 4.54 Å, all at 5.27 Å, none at 5.37 Å and none at 5.58 Å", "energy_meV_per_magnetic_atom": 1.6}, {"order": "spins opposed in all of the Fe–Fe pairs at 4.54 Å, none at 5.27 Å, all at 5.37 Å and none at 5.58 Å", "energy_meV_per_magnetic_atom": 3.1}]}, "ground_state": {"method": "r²SCAN+U+rVV10", "program": "dft", "energy_above_hull_meV_per_atom": 75}, "notes_on_the_results": {"notes": ["By their coarse meshes of k-points, the list's energies can be several meV off.", "The polarisation is averaged over about 0.1 eV, and is negative since it favours the minority spin.", "The crystal's relaxation moved far from the starting structure.", "The crystal's relaxation began in space group P-3m1 with 12 atoms in the primitive cell, and didn't keep that symmetry.", "The magnetic order is undecided, since the lowest states are too close to rank with confidence. One of them has opposed spins and no net moment, and the values are for another.", "This is the lowest state found from 22 collinear starts. The list's distances and energies, per Fe, are from rougher runs with fewer k-points, on the structure relaxed from parallel spins. With the full k-points, and relaxed only where that promised a gain, the best other state lies 1.3 meV per Fe higher. The list leaves out further states, from +3.2 up.", "The electrons with a U may settle in several states, and this is the lowest that a search found in this cell. The orbitals with a U have less symmetry than the starting structure, and the atoms were free to follow. A run that starts from free atoms' orbitals, with high parallel spins, ends instead in another metallic state. That lies 33 meV per atom above the lowest state that a search of the orbitals finds, with both on a starting guess that a learned potential had relaxed and DFT hadn't.", "The ground state's Fermi level lies less than 0.1 eV above a gap of about 1.5 eV, with 1 electron between them for every 12 atoms, and about 0.1 eV below a gap of about 1.6 eV, with 1 hole between them for every 12 atoms. It is a half-metal, with its gap in the majority spin.", "The crystal comes out as a metal with its U, which suits insulators: a U favours moments, and an order of charges or orbitals that would open a gap can be missed."]}}